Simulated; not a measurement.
{"formula": "Rh4Zn5Ge", "space_group": "C2/m", "property": "Bader charges", "method": {"name": "r²SCAN, with Bader's analysis of the density", "program": "our DFT code", "known_error": "In our tests on over 100 crystals, our DFT code's and VASP's mean charges of an element differed by 0.01 e in the median, and by about 0.3 e at most, in perchlorates, where our DFT code's match a calculation with all the electrons."}, "notes": ["Sites are numbered by element in the order of the structure's list, and are given only where an element's atoms differ by 0.05 e or more.", "A Bader charge is not an oxidation state: in a salt it's usually smaller, and in an alloy it also counts how the atoms share the space.", "Our own script averages the atoms' charges, and gives any maximum of the density on a bond between two like atoms of a non-metal or metalloid to those atoms.", "Electrons between the atoms, as in an electride, count as an atom's unless the density has a maximum there."], "values": {"mean_charges_e": {"Rh": -0.56, "Zn": 0.39, "Ge": 0.32}, "charges_of_unlike_sites_e": {"Zn1": 0.31, "Zn2": 0.41, "Zn3": 0.4}, "mean_basin_volumes_Å3": {"Rh": 16.6, "Zn": 11.4, "Ge": 12.8}}, "structure": {"cell": {"a": 13.804, "b": 4.036, "c": 5.249, "beta": 111.56}, "sites": [["Rh", "4i", 0.1923, 0, 0.6068], ["Rh", "4i", 0.4184, 0, 0.2051], ["Zn", "2a", 0, 0, 0], ["Zn", "4i", 0.2098, 0, 0.1134], ["Zn", "4i", 0.3851, 0, 0.6901], ["Ge", "2c", 0, 0, 0.5]], "relaxed_in": "r²SCAN", "starting_structure": "a calculated one from the Alexandria database"}, "ground_state": {"method": "r²SCAN", "program": "our DFT code", "energy_above_hull_meV_per_atom": 64, "magnetic_order": "none"}, "run_times": {"this_property": ["Our DFT code, r²SCAN single point with Bader charges (10 atoms, 648 k-points): 22 s on 16 vCPUs (AMD EPYC)."]}}